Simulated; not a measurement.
{"formula": "NaCaMnBr5", "space_group": "C2/c", "property": "refractive index and optical absorption", "method": {"name": "r²SCAN+U+rVV10 by independent particles, moved to HSE06's gap, without excitons, local fields, phonons or spin–orbit coupling", "program": "dft", "known_error": "We have no test on magnets, and in our tests on 54 other crystals with direct gaps over 1.2 eV, it missed the refractive index measured below the gap by 3% on average."}, "notes": ["In a magnet one shift for all transitions is crude, and those within an ion's own shell, which colour many such crystals, are missing.", "The onsets share the error of HSE06's gap. We have no test on such salts of divalent manganese, and in our tests on ten ionic halides without moments, to which it gave 4 to 6 eV, HSE06 was 1.1 to 2.6 eV narrower than the measured band gap.", "The remaining notes are on the crystal's structure and ground state.", "In our tests on five chlorides and bromides, the gap in r²SCAN with a U was up to 1.5 eV too narrow.", "r²SCAN+U+rVV10 can choose the wrong magnetic order, or give one to a crystal that really has none."], "structure": {"cell": {"a": 9.115, "b": 12.092, "c": 10.091, "beta": 113.11}, "sites": [["Na", "4e", 0, 0.3515, 0.25], ["Ca", "4a", 0, 0, 0], ["Mn", "4e", 0, 0.6808, 0.25], ["Br", "4e", 0, 0.1054, 0.25], ["Br", "8f", 0.1506, 0.2011, 0.6429], ["Br", "8f", 0.1698, 0.4451, 0.9496]], "relaxed_in": "r²SCAN+U+rVV10 (U = 1.7 eV on Mn)", "starting_structure": "a calculated one from the Alexandria database"}, "values": {"refractive_index_at_long_wavelengths": 1.75, "electronic_permittivity": 3.05, "refractive_index_at_589_nm": 1.78, "refractive_index_at_589_nm_by_polarisation": {"nearly perpendicular to the bc plane": 1.78, "at 8° from c": 1.78, "along b": 1.79}, "birefringence_at_long_wavelengths": 0.01, "birefringence_at_589_nm": 0.01, "abbe_number": 31, "onset_of_direct_absorption_at_1_per_μm_eV": 5.1, "onset_above_band_gap_eV": 0.13, "onset_of_direct_absorption_at_10_per_μm_eV": 5.54, "direct_absorption_at_589_nm_per_μm": 0, "efficiency_of_an_ideal_solar_cell_0.5_μm_thick_by_direct_absorption_percent": 0.0}, "ground_state": {"method": "r²SCAN+U+rVV10", "program": "dft", "energy_above_hull_meV_per_atom": 75, "magnetic_order": "antiferromagnetic"}, "notes_on_the_results": {"notes": ["Every transition is moved up by 0.64 eV, which makes the least direct gap 4.97 eV, as in HSE06. That is also its band gap.", "The transition across r²SCAN+U+rVV10's least direct gap is allowed: its Kane energy 2|p|²/m is 1.58 eV, as a mean over polarisations.", "Some polarisation reaches 1 per μm at 4.99 eV, and at 5.23 eV all of them do, a spread of 0.23 eV. The first polarisation lies at 40° from a and the last along b, 90° apart.", "Up to 12 eV, the mean ε₂, smoothed by 0.1 eV, has a peak of 4.6 at 8.4 eV."]}, "run_times": {"this_property": ["HSE06 single point with band energies (32 atoms, 6 k-points, bands at 6 k-points, spin-polarised): 1.7 min on 32 vCPUs (Intel Xeon).", "r²SCAN+U+rVV10 single point with independent-particle optics (32 atoms, 48 k-points, 24-point k-mesh for the optics, 354 bands, k·p interpolation between the k-points, spin-polarised): 6.8 min on 16 vCPUs (Intel Xeon).", "r²SCAN+U+rVV10 single point with independent-particle optics (32 atoms, 48 k-points, 1 k-point for the optics, 124 empty bands, spin-polarised): 87 s on 16 vCPUs (AMD EPYC).", "Together these used 3.1 vCPU-hours."]}}